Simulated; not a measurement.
{"formula": "Cu2CdI4", "space_group": "P-42m", "property": "relaxed structure and formation energy", "method": {"name": "r²SCAN+rVV10", "program": "our DFT code"}, "notes": ["A learned potential took the relaxation's first steps, and DFT finished it. No distortion of lower symmetry was looked for, except any that an order of spins or orbitals brings, so the crystal may be unstable against one.", "The values with spin–orbit coupling rest on a further run, with no atom moved. All the others leave it out. In our tests on six compounds, our DFT code and VASP differed by 0.01 eV per atom on average in the coupling's effect on the formation energy.", "The hull is built from a list of measured and predicted phases of these elements, in the same method. Most of those were relaxed by a learned potential and then loosely by DFT, which in a few left the potential's cell as it was.", "In our tests the cohesive energies of 22 transition metals missed by 0.4 eV per atom on average, and a compound carries its elements' errors in proportion.", "The formation energy is relative to fcc Cu, hcp Cd and solid I₂.", "r²SCAN binds monovalent Cu in halides too weakly against divalent Cu and the metal, by 0.3 to 0.5 eV for each Cu atom in our tests against measurement. So it makes the real CuCl, CuBr and CuI unstable, and halides with less Cu too stable.", "r²SCAN+rVV10 puts Cu's and Ag's filled d levels too high, so such a compound's gap is typically 1 to 2 eV too narrow, and can close.", "With spin–orbit coupling a gap in r²SCAN+rVV10 is usually too narrow, so it needn't be nearer the real one than the gap without."], "structure": {"cell": {"a": 6.065, "c": 6.145}, "sites": [["Cu", "2e", 0.5, 0, 0], ["Cd", "1b", 0.5, 0.5, 0.5], ["I", "4n", 0.2325, 0.2325, 0.24]], "relaxed_in": "r²SCAN+rVV10", "before_relaxation": {"source": "a calculated one from the Open Quantum Materials Database", "space_group": "P-42m", "cell": {"a": 6.139, "c": 6.329}, "sites": [["Cu", "2e", 0.5, 0, 0], ["Cd", "1b", 0.5, 0.5, 0.5], ["I", "4n", 0.2357, 0.2357, 0.2354]]}}, "values": {"formation_energy_eV_per_atom": -0.383, "energy_above_hull_meV_per_atom": 32, "cohesive_energy_eV_per_atom": 2.58, "band_gap_eV": 1.54, "gap_is_direct": true, "least_direct_gap_eV": 1.54, "density_g_per_cm3": 5.49, "volume_Å3_per_atom": 32.29, "magnetic_order": "none", "formation_energy_with_spin_orbit_eV_per_atom": -0.368, "band_gap_with_spin_orbit_eV": 1.39, "least_direct_gap_with_spin_orbit_eV": 1.39, "dimensions_of_bonding": 3, "is_polar": false, "nearest_neighbours_Å": {"Cu–I": 2.61, "Cd–I": 2.8}, "neighbours": {"Cu": "4 I at 2.61 Å [CuI₄ tetrahedron, angles 103 to 115°]", "Cd": "4 I at 2.80 Å [CdI₄ tetrahedron]", "I": "2 Cu at 2.61 Å and 1 Cd at 2.80 Å"}, "lowest_mixture_of_other_formulas": [{"formula": "Cu4I5", "space_group": "I-4", "share_of_atoms": 0.514, "formation_energy_eV_per_atom": -0.215, "structure_is_from": "OQMD"}, {"formula": "CdI2", "space_group": "P6_3mc", "share_of_atoms": 0.429, "formation_energy_eV_per_atom": -0.71, "structure_is_from": "the Materials Project"}, {"formula": "Cu", "share_of_atoms": 0.057}], "energy_above_that_mixture_meV_per_atom": 32}, "notes_on_the_results": {"notes": ["Through its 4 I, Cu shares corners with 4 Cu (Cu–I–Cu 111°) and 4 Cd. Through its 4 I, Cd shares corners with 8 Cu.", "Another structure of this formula, one built by analogy with a form of Cu₂HgI₄, in space group I-42m, lies 3 meV per atom below the crystal, which counts as a tie, and has nearly the same volume.", "The relaxed crystal is itself among the listed phases, one built by analogy with a form of Cu₂HgI₄.", "No moments survive from a start with parallel spins.", "The band gap is direct, at Γ."], "on_the_method": {"known_error": "On compounds with a large volume per atom in our tests, it missed measured formation enthalpies by 0.06 eV per atom and volumes by 1.7% on average. Its competing phases and elements may have used any of our builds. Put on one zero, their energies agreed within 0.13 meV per atom in nine of ten, but about one magnetic run in fifty ended in another state."}}, "run_times": {"relaxation_and_ground_state": ["The learned potential PET-MAD, first guess at the structure, which DFT may not use (7 atoms): 11 s on 4 vCPUs (Intel Xeon).", "Our DFT code, r²SCAN+rVV10 single point, 3 runs (7 atoms): from 9 s (36 k-points) to 30 s (180 k-points) on 4 vCPUs (Intel Xeon), summing to 62 s.", "Our DFT code, r²SCAN+rVV10 relaxation (7 atoms, 36 k-points, 6 steps): 28 s on 4 vCPUs (Intel Xeon).", "Our DFT code, r²SCAN+rVV10 single point with band energies, 2 runs (7 atoms, 48 k-points): 19 s (bands at 3 k-points) and 27 s (bands at 54 k-points) on 4 vCPUs (Intel Xeon).", "Our DFT code, r²SCAN+rVV10+SOC single point with band energies, 2 runs (7 atoms, 36 k-points): 9 s (with a search for the band edges over many further k-points) and 25 s (bands at 10 k-points) on 16 vCPUs (Intel Xeon).", "Together these used 19 vCPU-minutes."]}}